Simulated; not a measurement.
{"formula": "Yb2CdS4", "space_group": "Fd-3m", "property": "relaxed structure and ground state", "method": {"name": "r²SCAN", "program": "dft", "spin_orbit_shift_from": {"band gap": "r²SCAN+SOC", "formation energy": "r²SCAN+SOC"}, "in_general": "The crystal is relaxed with density functional theory in a plane-wave PAW code, using r²SCAN, a meta-GGA functional, with spin. DFT starts from a learned potential's guess (PET-MAD or PET-OMat) where that lies near the starting structure, and from the starting structure too where the guess goes far. A few collinear magnetic orders are tried wherever a moment survives, and the relaxation keeps the starting symmetry unless such an order lowers it. All this is at 0 K, for perfectly ordered crystals, without zero-point energy, spin–orbit coupling, a Hubbard U or long-range dispersion forces.", "caveats": ["r²SCAN binds trivalent Yb too weakly, by about 0.6 eV for each Yb atom beyond its usual error, and divalent YbCl₂ by 0.4, in our tests against measurement. It also puts Yb's filled 4f levels too high, which narrows the gap of a compound of divalent Yb or closes it.", "The ground state's runs didn't search the filling of the open d or f shell, so a state of lower energy, perhaps with a gap, may have been missed."]}, "notes": ["r²SCAN binds trivalent Yb too weakly, by about 0.6 eV for each Yb atom beyond its usual error, and divalent YbCl₂ by 0.4, in our tests against measurement. It also puts Yb's filled 4f levels too high, which narrows the gap of a compound of divalent Yb or closes it."], "structure": {"origin_choice": 2, "cell": {"a": 11.12}, "sites": [["Yb", "16c", 0, 0, 0], ["Cd", "8b", 0.375, 0.375, 0.375], ["S", "32e", 0.2424, 0.2424, 0.2424]], "relaxed_in": "r²SCAN", "starting_structure": "a calculated one from the Materials Project", "before_relaxation": {"space_group": "Fd-3m", "origin_choice": 2, "cell": {"a": 11.348}, "sites": [["Yb", "16c", 0, 0, 0], ["Cd", "8b", 0.375, 0.375, 0.375], ["S", "32e", 0.2451, 0.2451, 0.2451]]}}, "values": {"volume_Å3_per_atom": 24.55, "density_g_per_cm3": 5.67, "formation_energy_eV_per_atom": -1.681, "cohesive_energy_eV_per_atom": 4.1, "band_gap_eV": 0.0, "formation_energy_with_spin_orbit_eV_per_atom": -1.71, "band_gap_with_spin_orbit_eV": 0.0, "magnetic_order": "antiferromagnetic", "net_spin_moment_μB_per_formula_unit": 0.0, "largest_atomic_spin_moment_μB": 0.76}, "notes_on_the_results": {"notes": ["Relaxed Yb₂CdS₄: space group Fd-3m, 14 atoms in the primitive cell, 24.55 Å³ per atom, 5.67 g/cm³", "Neighbours: Yb has 6 S at 2.70 Å [YbS₆ octahedron, angles 86 to 94°]. Cd has 4 S at 2.55 Å [CdS₄ tetrahedron]. S has 1 Cd at 2.55 Å and 3 Yb at 2.70 Å. The shortest Yb–Yb distance is 3.93 Å.", "Formation energy: −1.681 eV per atom, from fcc Yb (space group Fm-3m), hcp Cd (space group P6_3/mmc) and orthorhombic S₈ (space group Fddd).", "Magnetism: undecided, since the lowest states are too close to rank with confidence. One has a net moment of 1.0 μB per formula unit, and the results here are for another, which is antiferromagnetic, with no net moment. Spins are opposed in 2/3 of the Yb–Yb pairs at 3.93 Å. The spins form alternating (100) layers, 2.8 Å apart. The moments within atomic spheres, whose radii are about 0.4 of each atom's shortest bond and so grow with it, are Yb ±0.76 μB.", "This is the lowest state found from 14 collinear starts. On the structure relaxed from parallel spins, rougher runs with fewer k-points give the states these energies in meV per Yb, by the share of Yb–Yb pairs that are opposed: this order (2/3 at 3.93 Å and 2/3 at 6.81 Å), −26; 1/3 at 3.93 Å and 2/3 at 6.81 Å, −24; half at 3.93 Å and half at 6.81 Å, −23; 2/3 at 3.93 Å and 1/3 at 6.81 Å, −13.9; parallel, 0. With each relaxed and with the full k-points, this state lies 28 meV per Yb below parallel spins. The list leaves out the state without moments, which lies at +186.", "This order strains the crystal by up to 0.3%, which is averaged out in the structure above.", "Band gap (r²SCAN): none, so it is a metal. The density of states at the Fermi level, averaged over about 0.1 eV, is 0.35 per eV per atom.", "In r²SCAN it is a metal with spin–orbit coupling and without it. The coupling raises the density of states at the Fermi level by 0.04 per eV per atom, to 0.39.", "Spin moments in μB with the coupling (and without it, on the same k-mesh), given without their signs, and started from the ground state's own along c: Yb 0.67 (0.75). Orbital moments aren't counted.", "In r²SCAN the coupling lowers the formation energy by 0.029 eV per atom, to −1.710."]}, "run_times": {"this_calculation": ["r²SCAN single point, 13 runs (14 atoms): from 7 s (5×5×5 k-mesh, light settings) to 8.4 min (4×4×4 k-mesh, spin-polarised, light settings) on 4 vCPUs (AMD EPYC), summing to 20 min.", "r²SCAN single point, 8 runs (spin-polarised): from 26 s to 5.5 min (both of those: 14 atoms, 7×7×7 k-mesh) on 16 vCPUs, summing to 18 min.", "r²SCAN relaxation, 3 runs (14 atoms, 5×5×5 k-mesh, spin-polarised): from 77 s (6 steps) to 2.4 min (4 steps) on 16 vCPUs, summing to 5.2 min.", "r²SCAN single point with band energies (14 atoms, 7×7×7 k-mesh, bands at 116 k-points, spin-polarised): 6.1 min on 16 vCPUs (AMD EPYC).", "r²SCAN single point with density of states (14 atoms, 75 k-points, 600-point k-mesh for the density of states, spin-polarised): 88 s on 16 vCPUs (AMD EPYC).", "r²SCAN+SOC single point with density of states (14 atoms, 75 k-points, 600-point k-mesh for the density of states): 15 min on 16 vCPUs (AMD EPYC).", "Together these used 14 vCPU-hours."]}}